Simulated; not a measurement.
{"formula": "ScAuGe", "space_group": "P-6m2", "property": "orbital make-up of the electronic states", "method": {"name": "r²SCAN, with Löwdin's projections of the states", "program": "our DFT code", "known_error": "In our tests on 61 crystals, our DFT code and VASP agreed within 0.05 eV on a centre and 1 point on a share nine times in ten, but another choice of orbitals often changes a share by 10 to 60% of itself, and typically moves a centre by 0.1 eV, or by 0.3 for an early metal's d and 0.7 for a metal's p."}, "notes": ["Our DFT code projects the states on free atoms' orbitals, made orthogonal by Löwdin's method, and our own script averages over energy, so counts and shares are approximate.", "A shell's centre is the mean energy of the middle 80% of its filled states, over all its element's atoms, and its marks are the means around their 10% and 90% points. Its count includes its share of the bonds, so a formally empty shell has one too.", "Energies are from the Fermi level, and states are counted down to −12 eV, or −17 for Sc 3d, Ge 4s and Ge 4p. A shell may have gaps between its marks, so its centre is a mean and needn't be a level. Weight in a distant band can pull a mark far out, and the centre too.", "Densities of states are of both spins, and are converged to about 5%, except beside narrow peaks and in dips. Those at the Fermi level are averaged over about 0.1 eV, so beside a steep edge they take in its tail.", "The rest of the states lies in shells that aren't named, such as most elements' outer s, or in no orbital, as between the atoms. Most metals' empty p shells aren't projected on, so their neighbours' counts and shares take in part of that weight.", "The d shell of Sc is wide enough to take in part of the neighbours' states, so its weight in the filled states and at the Fermi level can be too high.", "These states are calculated without spin–orbit coupling, which would split Au 5d."], "caution": "Some of these results are doubtful; see the notes after them.", "structure": {"cell": {"a": 4.3, "c": 6.974}, "sites": [["Sc", "1a", 0, 0, 0], ["Sc", "1b", 0, 0, 0.5], ["Au", "2h", "1/3", "2/3", 0.2056], ["Ge", "2i", "2/3", "1/3", 0.2978]], "relaxed_in": "r²SCAN", "starting_structure": "a calculated one from the Alexandria database"}, "values": {"filled_shells": {"Sc 3d": {"electrons_per_atom": 1.9, "centre_eV": -3.0, "lower_mark_eV": -7.6, "upper_mark_eV": -1.0}, "Au 5d": {"electrons_per_atom": 9.5, "centre_eV": -6.17, "lower_mark_eV": -7.1, "upper_mark_eV": -4.4}, "Ge 4s": {"electrons_per_atom": 1.5, "centre_eV": -9.83, "lower_mark_eV": -11.6, "upper_mark_eV": -4.1}, "Ge 4p": {"electrons_per_atom": 3.3, "centre_eV": -4.15, "lower_mark_eV": -7.4, "upper_mark_eV": -1.6}}, "states_at_the_fermi_level_per_eV_per_atom": 0.13, "mean_states_per_eV_per_atom_in_ranges_from_the_fermi_level": {"−1.5 to 0 eV": 0.24, "−0.3 to 0 eV": 0.041, "0 to 0.3 eV": 0.85, "0 to 1.5 eV": 0.94}, "shares_at_the_fermi_level_percent": {"Sc 3d": 69, "Ge 4p": 17, "Au 5d": 8, "Ge 4s": 1, "the rest": 5}, "states_at_the_fermi_level_per_eV_per_atom_of_its_element": {"Sc 3d": 0.27, "Au 5d": 0.032, "Ge 4s": 0.006, "Ge 4p": 0.066}}, "ground_state": {"method": "r²SCAN", "program": "our DFT code", "energy_above_hull_meV_per_atom": 17, "magnetic_order": "none"}, "notes_on_the_results": {"notes": ["Averaged over about 0.1 eV, the curve that gives the ranges' means has 0.237 at its own Fermi level, so the figures at the Fermi level depend much on how the states are smeared and sampled.", "Within 1.5 eV of the Fermi level the density of states, per eV and atom and averaged over about 0.1 eV, is highest (1.40) at +0.40 eV. It stays above half of that from +0.08 to +0.58 eV. Within 1.5 eV of the Fermi level it is lowest (0.034) at −0.20 eV.", "The remaining notes are on the crystal's structure and ground state.", "The crystal lies 17 meV per atom above another structure of this formula, a measured one (COD 1510169) in space group P6_3mc.", "Spin–orbit coupling takes the ground state's density of states at the Fermi level from 0.13 to 0.16 per eV per atom."]}, "run_times": {"this_property": ["Our DFT code, r²SCAN single point with density of states (6 atoms, 500 k-points, 3,240-point k-mesh for the density of states): 1.9 min on 4 vCPUs (Intel Xeon)."]}}